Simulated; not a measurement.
{"formula": "Ba3WO6", "space_group": "Fm-3m", "property": "large polarons", "method": {"name": "r²SCAN, by Fröhlich's model and Feynman's solution of it, from the band masses, the Born charges and the vibrations at Γ", "program": "dft", "known_error": "In our tests on six simple semiconductors and halides, the electrons' coupling lay within 20% of the value that follows from measurements in five (listed by Devreese, arXiv:cond-mat/0004497) and was half of it in CuCl (whose measured phonon we took from memory), and holes, edges of d or f bands and compounds of Pb, Bi or Po weren't tested."}, "notes": ["Spin–orbit coupling is left out. Where the edge is made of the p, d or f levels of W, it can change a mass severalfold, and the other values change with the mass.", "Masses are in electron masses, at the polar phonons' energy from each band edge, and α is the Fröhlich coupling. The model leaves out short-range forces, which can trap a carrier whatever its α.", "The remaining notes are on the crystal's structure and ground state.", "A real form can lie above another if it is made at high pressure or temperature. DFT can also misrank two forms, as r²SCAN puts rutile above anatase, and hcp Co above bcc.", "In a wide-gap oxide of Ti, V, Nb, Ta, Mo or W, the gap in r²SCAN is typically 0 to 15% below the measured edge of absorption, by our tests."], "caution": "Some of these results are doubtful; see the notes after them.", "structure": {"cell": {"a": 8.853}, "sites": [["Ba", "4a", 0, 0, 0], ["Ba", "8c", 0.25, 0.25, 0.25], ["W", "4b", 0.5, 0.5, 0.5], ["O", "24e", 0.2831, 0, 0]], "relaxed_in": "r²SCAN", "starting_structure": "a calculated one from the Materials Project"}, "values": {"electron_frohlich_coupling": null, "electron_polaron_binding_meV": null, "electron_polaron_mass_m_e": null, "hole_frohlich_coupling": null, "hole_polaron_binding_meV": null, "hole_polaron_mass_m_e": null, "mean_longitudinal_polar_phonon_meV": null}, "ground_state": {"method": "r²SCAN", "program": "dft", "energy_above_hull_meV_per_atom": 106, "magnetic_order": "none"}, "notes_on_the_results": {"notes": ["A vibration at Γ is imaginary, at 173i cm⁻¹, so the crystal would distort. That vibration's kinetic energy is 100% O.", "ε∞ is 4.19. What follows is for the undistorted crystal, and leaves out any vibration that stays imaginary with the long wave's own field. By the others, 1/ε∞ − 1/ε₀, as a mean over directions, is 0.266, which is over 1/ε∞, as it can be only in an unstable crystal. The longitudinal polar modes that screen most lie between 11 and 90 meV. One mean stands for them only roughly. Of all this, only ε∞ counts as a value.", "Electrons, at X: the conductivity mass is 0.69, and α uses ⟨√m⟩² = 0.75. Summed over the polar modes, α is 4.57, and with a mean phonon of 40 meV the length √(ħ/2mω) is 11.3 Å. The polaron is bound by 196 meV, and its mass is 2.8. With the band's anisotropy, the coupling is taken to add to the polaron's mass as α = 5.07 would in a round band. By direction and band, the masses run from about 0.52 to 1.9 or more, so one mass stands for them only roughly. None of these numbers for the electrons counts as a value, since the crystal would distort.", "Holes, at Γ: the conductivity mass is 2.9, and α uses ⟨√m⟩² = 3.4, over 3 bands. Summed over the polar modes, α is 9.76, and with a mean phonon of 40 meV the length √(ħ/2mω) is 5.3 Å. The polaron is bound by 521 meV, and its mass is 510. With the band's anisotropy, the coupling is taken to add to the polaron's mass as α = 10.89 would in a round band. The bands' mixing, which is left out, would make the polaron heavier. By direction and band, the masses run from about 1.8 to 21 or more, so one mass stands for them only roughly. The polaron's binding and mass are unsure, since so strongly coupled a carrier may well trap itself and hop, which a large polaron's model doesn't describe. None of these numbers for the holes counts as a value, since the crystal would distort, and since in r²SCAN another valley, or a flat stretch of the band, lies within 0.05 eV of their edge, and the model leaves that out.", "The remaining notes are on the crystal's structure and ground state.", "The crystal lies 106 meV per atom above another structure of this formula, one built by analogy with a form of Sr₃WO₆, in space group P1."]}, "run_times": {"this_property": ["r²SCAN DFPT Γ-point phonons, permittivity and Born charges with their ground state (10 atoms, 4×4×4 k-mesh, 4×4×4 k-mesh for the field's response in a reduced basis): 3.0 min on 4 vCPUs (AMD EPYC).", "r²SCAN single point with band energies, 4 runs (10 atoms, 4×4×4 k-mesh): from 3 s (bands at 10 k-points) to 7 s (bands at 49 k-points) on 4 vCPUs (AMD EPYC), summing to 21 s.", "Together these used 13 vCPU-minutes."]}}